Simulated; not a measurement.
{"formula": "Na2Cr2VSe6", "space_group": "C2/m", "property": "relaxed structure and formation energy", "method": {"name": "r²SCAN", "program": "dft", "known_error": "On magnetic metals in our tests, it missed measured formation enthalpies by 0.08 eV per atom and volumes by 2% on average. Its competing phases and elements may have used any of our builds. Put on one zero, their energies agreed within 0.13 meV per atom in nine of ten, but about one magnetic run in fifty ended in another state."}, "notes": ["A learned potential took the relaxation's first steps, and DFT finished it. No distortion of lower symmetry was looked for, except any that an order of spins or orbitals brings, so the crystal may be unstable against one.", "The hull is built from a list of measured and predicted phases of these elements, in the same method. Most of those were relaxed by a learned potential and then loosely by DFT, which in a few left the potential's cell as it was.", "In our tests the cohesive energies of 22 transition metals missed by 0.4 eV per atom on average, and a compound carries its elements' errors in proportion.", "The states at the Fermi level are averaged over about 0.1 eV.", "A label such as Se1 counts that element's sites, in the structure's order.", "The formation energy is relative to bcc Na, antiferromagnetic bcc Cr, bcc V and trigonal Se.", "Our list of phases has no other structure of this formula, so none was compared.", "Without a U, r²SCAN can turn an insulating sulfide or selenide with moments into a metal, as r²SCAN did GaV₄S₈ in our tests, though most such metals had no gap in HSE06 either.", "r²SCAN can give a metal moments that are too large, or that the real one lacks, and can choose the wrong order."], "caution": "Some of these results are doubtful; see the notes after them.", "structure": {"cell": {"a": 6.361, "b": 10.918, "c": 7.319, "beta": 107.02}, "sites": [["Na", "4g", 0, 0.1658, 0], ["Cr", "4h", 0, 0.3314, 0.5], ["V", "2c", 0, 0, 0.5], ["Se", "4i", 0.2683, 0, 0.298], ["Se", "8j", 0.2369, 0.1652, 0.7034]], "relaxed_in": "r²SCAN", "before_relaxation": {"source": "a calculated one from the Alexandria database", "space_group": "C2/m", "cell": {"a": 6.367, "b": 10.959, "c": 7.402, "beta": 106.65}, "sites": [["Na", "4g", 0, 0.1665, 0], ["Cr", "4h", 0, 0.3317, 0.5], ["V", "2c", 0, 0, 0.5], ["Se", "4i", 0.2678, 0, 0.301], ["Se", "8j", 0.2351, 0.1661, 0.7005]]}}, "values": {"formation_energy_eV_per_atom": -1.012, "energy_above_hull_meV_per_atom": 25, "cohesive_energy_eV_per_atom": 3.64, "band_gap_eV": 0.0, "states_at_fermi_level_per_eV_per_atom": 0.23, "unenhanced_sommerfeld_coefficient_mJ_per_K2_per_mol_of_atoms": 0.54, "density_g_per_cm3": 4.61, "volume_Å3_per_atom": 22.09, "magnetic_order": "ferromagnetic", "kind_of_order_is_decided_in_this_method": false, "net_moment_μB_per_formula_unit": 7.02, "dimensions_of_bonding": 3, "is_polar": false, "nearest_neighbours_Å": {"Cr–Se": 2.54, "V–Se": 2.54, "Na–Se": 2.96}, "neighbours": {"Na": "6 Se (4 at 2.96 and 2 at 2.98 Å) [NaSe₆ octahedron, angles 76 to 105°]", "Cr": "6 Se at 2.54 Å [CrSe₆ octahedron]", "V": "6 Se (4 at 2.54 and 2 at 2.56 Å) [VSe₆ octahedron]", "Se1": "2 Cr at 2.54 Å, 1 V at 2.56 Å and 2 Na at 2.96 Å", "Se2": "1 V at 2.54 Å, 2 Cr at 2.54 Å and 2 Na at 2.96 and 2.98 Å"}, "shortest_distances_of_other_pairs_Å": {"Cr–V": 3.62, "Na–Na": 3.62, "Cr–Cr": 3.64}, "lowest_mixture_of_other_formulas": [{"formula": "NaCrSe2", "space_group": "R-3m", "share_of_atoms": 0.727, "formation_energy_eV_per_atom": -1.105, "structure_is_from": "the Materials Project"}, {"formula": "V5Se8", "space_group": "C2/m", "share_of_atoms": 0.204, "formation_energy_eV_per_atom": -0.98, "structure_is_from": "the Materials Project"}, {"formula": "V2Se9", "space_group": "C2/c", "share_of_atoms": 0.069, "formation_energy_eV_per_atom": -0.478, "structure_is_from": "the Materials Project"}], "energy_above_that_mixture_meV_per_atom": 25}, "notes_on_the_results": {"notes": ["Through its 6 Se, Na shares edges with 3 Na, 4 Cr and 2 V, and corners with 4 Cr and 2 V. Through its 6 Se, Cr shares edges with 4 Na, 3 Cr and 3 V, and corners with 4 Na. Through its 6 Se, V shares edges with 4 Na and 6 Cr, and corners with 4 Na.", "The magnetic order is undecided, since the lowest states are too close to rank with confidence."]}, "run_times": {"relaxation_and_ground_state": ["The learned potential PET-OMat, first guess at the structure, which DFT may not use (11 atoms): 10 s on 4 vCPUs (AMD EPYC).", "r²SCAN single point, 2 runs (11 atoms): 26 s (45 k-points, spin-polarised) and 32 s (192 k-points, light settings) on 4 vCPUs (Intel Xeon).", "r²SCAN single point, 22 runs (spin-polarised): from 8 s (11 atoms, 192 k-points, light settings) to 2.4 min (22 atoms, 192 k-points) on 16 vCPUs, summing to 17 min.", "r²SCAN relaxation, 2 runs (spin-polarised): 24 s (22 atoms, 80 k-points, 5 steps) and 82 s (11 atoms, 180 k-points, 10 steps) on 16 vCPUs.", "r²SCAN single point with band energies, 2 runs (11 atoms, 384 k-points, spin-polarised): 46 s (bands at 32 k-points) and 1.7 min (bands at 269 k-points) on 16 vCPUs (Intel Xeon).", "Together these used 5.6 vCPU-hours."]}}